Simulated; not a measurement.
{"formula": "Ca3YS4", "space_group": "Cmmm", "property": "electric field gradients and quadrupole couplings", "method": {"name": "r²SCAN", "program": "dft", "known_error": "In our tests on 74 crystals, 83 quadrupole couplings of various elements lay typically 10% from the measured ones, and within 25% four times in five, though small ones can be far off."}, "notes": ["The gradients are for atoms at rest. Vzz is the tensor's principal value of largest size. A coupling is the size of eQVzz/h, for the isotope's tabulated quadrupole moment Q (Stone, IAEA, INDC(NDS)-0833, 2021). A site's number counts its element's sites in the structure's order."], "caution": "Some of these results are doubtful; see the notes after them.", "structure": {"cell": {"a": 7.984, "b": 11.282, "c": 3.972}, "sites": [["Ca", "2a", 0, 0, 0], ["Ca", "4f", 0.25, 0.25, 0.5], ["Y", "2b", 0.5, 0, 0], ["S", "4h", 0.2548, 0, 0.5], ["S", "4i", 0, 0.2532, 0]], "relaxed_in": "r²SCAN", "starting_structure": "a calculated one from the Alexandria database"}, "values": {"sites": {"Ca1": {"Vzz_1e21_V_per_m2": -0.12, "asymmetry": 0.08, "isotope": "43Ca", "quadrupole_coupling_size_MHz": 0.123, "highest_NQR_line_MHz": 0.026}, "Ca2": {"Vzz_1e21_V_per_m2": 0.27, "asymmetry": 0.33, "isotope": "43Ca", "quadrupole_coupling_size_MHz": 0.265, "highest_NQR_line_MHz": 0.056}, "Y": {"Vzz_1e21_V_per_m2": -0.02}, "S1": {"Vzz_1e21_V_per_m2": -0.81, "asymmetry": 0.09, "Vzz_axis": "along b (towards a neighbouring Ca)", "isotope": "33S", "quadrupole_coupling_size_MHz": 1.36, "highest_NQR_line_MHz": 0.679}, "S2": {"Vzz_1e21_V_per_m2": 0.97, "asymmetry": 0.09, "Vzz_axis": "along b (along its bonds to Ca and Y)", "isotope": "33S", "quadrupole_coupling_size_MHz": 1.62, "highest_NQR_line_MHz": 0.811}}}, "ground_state": {"method": "r²SCAN", "program": "dft", "energy_above_hull_meV_per_atom": 15, "magnetic_order": "none"}, "notes_on_the_results": {"notes": ["By Löwdin's projections, S1's p orbital along the axis of Vzz holds 1.64 electrons, and the two across it 1.62 each on average; S2's p orbital along the axis of Vzz holds 1.62 electrons, and the two across it 1.65 each on average. These counts move charge from anions to cations, so they compare only between sites with like neighbours, and to about 0.03 electron. In our tests an imbalance of under 0.2 electron followed the gradient poorly.", "At Ca1, Ca2 and Y, a coarser mesh of k-points may change the gradient by up to a quarter, or by 0.04 × 10²¹ V/m² where it is small.", "At Y the asymmetry comes out as 0.36. Only Vzz is given as a value, and it shows only that the gradient is near zero, since in a metal so small a one may be mostly the k-mesh's noise."]}, "run_times": {"this_property": ["r²SCAN single point with electric field gradients, 2 runs (8 atoms): 8 s (1,024 k-points) and 12 s (2,376 k-points) on 16 vCPUs (AMD EPYC).", "r²SCAN single point (8 atoms, 540 k-points): 25 s on 4 vCPUs (AMD EPYC).", "Together these used 7.0 vCPU-minutes."]}}